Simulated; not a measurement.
{"formula": "C16H14N4O5", "space_group": "P-1", "property": "effective masses", "method": {"name": "r²SCAN+rVV10 without spin–orbit coupling or phonons, as the bare bands' conductivity masses, averaged over each edge's carriers at 300 K", "program": "The DFT code and BoltzTraP2 26.3.1"}, "notes": ["A carrier's mass is the harmonic mean over directions.", "The distance to the next band is the least at one k-point, among the states within 0.1 eV of the edge.", "Values are capped at 50 mₑ. A heavier mass is only rough, and the interpolation's noise can make it far too light.", "Coordinates of k are in the reciprocal axes of the conventional cell.", "The remaining notes are on the crystal's structure and ground state.", "In a crystal of molecules, the gap in r²SCAN+rVV10 was typically 35 to 45% narrower than by G₀W₀ in our tests."], "structure": {"cell": {"a": 4.879, "b": 10.746, "c": 14.354, "alpha": 82.58, "beta": 83.68, "gamma": 79.22}, "sites": [["C", "2i", 0.0238, 0.3225, 0.4546], ["C", "2i", 0.0201, 0.2602, 0.968], ["C", "2i", 0.0615, 0.0868, 0.7089], ["C", "2i", 0.0556, 0.3694, 0.9053], ["C", "2i", 0.0854, 0.1793, 0.6296], ["C", "2i", 0.0881, 0.8497, 0.4345], ["C", "2i", 0.1202, 0.7786, 0.5234], ["C", "2i", 0.1948, 0.3526, 0.518], ["C", "2i", 0.2281, 0.2821, 0.6049], ["C", "2i", 0.2216, 0.1517, 0.9586], ["C", "2i", 0.2257, 0.7345, 0.9627], ["C", "2i", 0.2475, 0.4931, 0.7882], ["C", "2i", 0.29, 0.3693, 0.8378], ["C", "2i", 0.3025, 0.8135, 0.587], ["C", "2i", 0.4536, 0.1507, 0.8913], ["C", "2i", 0.4917, 0.2589, 0.8315], ["H", "2i", -0.0041, 0.6213, 0.6134], ["H", "2i", 0.1602, 0.0732, 0.7741], ["H", "2i", 0.1954, 0.0653, 1.0039], ["H", "2i", 0.1886, 0.2787, 0.2079], ["H", "2i", 0.2306, 0.1293, 0.2479], ["H", "2i", 0.3038, 0.4323, 0.4975], ["H", "2i", 0.2879, 0.4778, 0.0724], ["H", "2i", 0.3631, 0.3054, 0.6526], ["H", "2i", 0.3385, 0.9967, 0.4163], ["H", "2i", 0.3763, 0.5345, 0.731], ["H", "2i", 0.3269, 0.7425, 0.2196], ["H", "2i", 0.4129, 0.8246, 0.8604], ["H", "2i", 0.3959, 0.9366, 0.1146], ["H", "2i", 0.4615, 0.7689, 0.7052], ["O", "2i", 0.2386, 0.8402, 0.9047], ["O", "2i", 0.3262, 0.7399, 0.668], ["O", "2i", 0.3295, 0.2011, 0.2226], ["O", "2i", 0.4039, 0.6381, 0.9599], ["O", "2i", 0.4229, 0.9045, 0.5648], ["N", "2i", 0.0116, 0.5615, 0.8215], ["N", "2i", 0.1028, 0.5135, 0.1074], ["N", "2i", 0.1112, 0.9888, 0.3052], ["N", "2i", 0.2006, 0.9503, 0.392]], "relaxed_in": "r²SCAN+rVV10", "starting_structure": "a measured one from the Crystallography Open Database"}, "values": {"electron_mass_mₑ": 3.7, "electron_masses_by_direction_mₑ": {"at 4° from a": 1.8, "at 9° from the normal to the ac plane": 4.2, "normal to the ab plane": "over 50"}, "electron_density_of_states_mass_mₑ": 3.4, "effective_density_of_conduction_states_at_300_K_per_cm3": 1.6e+20, "conduction_bottom_at": "zone-boundary point k = (0.5, 0, 0.5)", "distance_to_the_next_conduction_band_eV": 0.03, "hole_mass_mₑ": 4.0, "hole_masses_by_direction_mₑ": {"along a": 1.6, "at 9° from the normal to the ac plane": 8.7, "at 2° from the normal to the ab plane": "over 50"}, "hole_density_of_states_mass_mₑ": 4.0, "effective_density_of_valence_states_at_300_K_per_cm3": 2e+20, "valence_top_at": "zone-boundary point k = (0.5, 0.5, 0.5)", "distance_to_the_next_valence_band_eV": 0.02}, "ground_state": {"method": "r²SCAN+rVV10", "program": "dft", "energy_above_hull_meV_per_atom": 207, "magnetic_order": "none"}, "notes_on_the_results": {"notes": ["Electrons, whose edge lies at the zone-boundary point k = (0.5, 0, 0.5): 1.79 mₑ at 4° from a, 4.22 at 9° from the normal to the ac plane and 58 normal to the ab plane, with a harmonic mean of 3.70. Their density-of-states mass, with all bands and valleys, is 3.45 mₑ. At the edge's own wavevector, the next band lies 0.13 eV higher. Among the states within 0.1 eV of the edge, that vertical distance falls to about 0.03 eV.", "Holes, whose edge lies at the zone-boundary point k = (0.5, 0.5, 0.5): 1.57 mₑ along a, 8.65 at 9° from the normal to the ac plane and 200 at 2° from the normal to the ab plane, with a harmonic mean of 3.96. Their density-of-states mass, with all bands and valleys, is 4.04 mₑ. At the edge's own wavevector, the next band lies 0.08 eV lower. Among the states within 0.1 eV of the edge, that vertical distance falls to about 0.02 eV.", "The remaining notes are on the crystal's structure and ground state.", "Its volume ends 5% smaller than in the measured structure from which it began. The calculation leaves out thermal and zero-point expansion."], "on_the_method": {"known_error": "We have no test on crystals of molecules or on bands as narrow as its electrons' and holes', whose masses depend strongly on the functional, and whose real carriers often hop as small polarons."}}, "run_times": {"this_property": ["r²SCAN+rVV10 single point with band energies, 4 runs (78 atoms, 16 k-points): from 34 s (bands at 42 k-points) to 2.1 min (bands at 320 k-points) on 16 vCPUs (Intel Xeon), summing to 6.0 min.", "BoltzTraP2, band interpolation and Boltzmann transport (78 atoms, 8 bands, 283 irreducible k-points): 2 s on 4 vCPUs (AMD EPYC).", "Together these used 96 vCPU-minutes."]}}